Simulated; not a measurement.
{"formula": "Ba4Se3Br", "space_group": "I4/mmm", "property": "electric field gradients and quadrupole couplings", "method": {"name": "r²SCAN+rVV10", "program": "dft", "known_error": "In our tests on 74 crystals, 83 quadrupole couplings of various elements lay typically 10% from the measured ones, and within 25% four times in five, though small ones can be far off."}, "notes": ["The gradients are for atoms at rest. Vzz is the tensor's principal value of largest size. A coupling is the size of eQVzz/h, for the isotope's tabulated quadrupole moment Q (Stone, IAEA, INDC(NDS)-0833, 2021). A site's number counts its element's sites in the structure's order."], "values": {"sites": {"Ba1": {"Vzz_1e21_V_per_m2": 9.96, "asymmetry": 0.05, "isotope": "137Ba", "quadrupole_coupling_size_MHz": 56.8, "highest_NQR_line_MHz": 28.4}, "Ba2": {"Vzz_1e21_V_per_m2": 5.58, "asymmetry": 0.0, "isotope": "137Ba", "quadrupole_coupling_size_MHz": 31.8, "highest_NQR_line_MHz": 15.9}, "Se1": {"Vzz_1e21_V_per_m2": -2.88, "asymmetry": 0.0}, "Se2": {"Vzz_1e21_V_per_m2": 1.16, "asymmetry": 0.0}, "Br": {"Vzz_1e21_V_per_m2": -0.52, "asymmetry": 0.0, "Vzz_axis": "along c (towards a neighbouring Ba)", "isotope": "79Br", "quadrupole_coupling_size_MHz": 3.87, "highest_NQR_line_MHz": 1.94}}}, "structure": {"cell": {"a": 6.577, "c": 13.164}, "sites": [["Ba", "4c", 0, 0.5, 0], ["Ba", "4e", 0, 0, 0.2427], ["Se", "2a", 0, 0, 0], ["Se", "4d", 0, 0.5, 0.25], ["Br", "2b", 0, 0, 0.5]], "relaxed_in": "r²SCAN+rVV10", "starting_structure": "a calculated one from the Alexandria database"}, "ground_state": {"method": "r²SCAN+rVV10", "program": "dft", "energy_above_hull_meV_per_atom": 6, "magnetic_order": "none"}, "notes_on_the_results": {"notes": ["By Löwdin's projections, Br's p orbital along the axis of Vzz holds 1.79 electrons, and the two across it 1.77 each on average. These counts move charge from anions to cations, so they compare only between sites with like neighbours, and to about 0.03 electron. In our tests an imbalance of under 0.2 electron followed the gradient poorly.", "At Ba1, Ba2, Se1 and Se2, a coarser mesh of k-points may change the gradient by up to a quarter, or by 0.04 × 10²¹ V/m² where it is small."]}, "run_times": {"this_property": ["r²SCAN+rVV10 single point with electric field gradients, 2 runs (8 atoms): 17 s (1,600 k-points) and 19 s (800 k-points) on 16 vCPUs (Intel Xeon).", "r²SCAN+rVV10 single point (8 atoms, 392 k-points): 44 s on 4 vCPUs (Intel Xeon).", "Together these used 13 vCPU-minutes."]}}